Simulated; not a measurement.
{"formula": "CsIn3", "space_group": "I-4m2", "property": "infrared spectrum", "method": {"name": "r²SCAN, from the harmonic vibrations at Γ and the Born charges", "program": "dft", "known_error": "In our tests of r²SCAN on 200 measured infrared and Raman lines of 41 crystals, half of the frequencies were within 1.6% and nine in ten within 7%, soft ones worst, but no intensity was compared with a measurement."}, "notes": ["By symmetry, the optical modes are 5A1 + 2B1, seen in Raman spectra alone; 6B2 + 9E, seen in both Raman and infrared spectra; and 2A2, seen in neither.", "The lines are at their harmonic, transverse frequencies. Stability away from Γ wasn't calculated. Intensities are areas, averaged over directions and for a mole of the formula as it's written. A relative one has the largest as 100, and is null where symmetry forbids the line. Brackets give the direction of the field that is absorbed. Only the main shares of the kinetic energy are given."], "caution": "Some of these results are doubtful; see the notes after them.", "structure": {"cell": {"a": 7.128, "c": 16.921}, "sites": [["Cs", "2a", 0, 0, 0], ["Cs", "4f", 0, 0.5, 0.1271], ["In", "2b", 0, 0, 0.5], ["In", "8i", 0.2068, 0, 0.221], ["In", "8i", 0.3035, 0, 0.3911]], "relaxed_in": "r²SCAN", "starting_structure": "a measured one from the Crystallography Open Database"}, "values": {"infrared_active_lines": 15, "strongest_line_cm-1": null}, "ground_state": {"method": "r²SCAN", "program": "dft", "energy_above_hull_meV_per_atom": 0, "magnetic_order": "none"}, "notes_on_the_results": {"notes": ["In r²SCAN the gap is only 0.15 eV, under the 0.3 eV that we ask of an infrared spectrum. So the spectrum's numbers are only as calculated, and none but the number of lines counts as a value.", "The Born charges, as means over directions and each element's atoms, are 1.28 for Cs and −0.43 for In. A line's dipole needn't follow from the mean Born charges, since their principal values run from 0.82 to 1.65 for Cs and from −2.48 to 1.56 for In.", "The remaining notes are on the crystal's structure and ground state.", "In r²SCAN, a gap as narrow as this crystal's is often half the real one, or less."]}, "run_times": {"this_property": ["r²SCAN DFPT Γ-point phonons, permittivity and Born charges with their ground state (12 atoms, 147 k-points, 1,176-point k-mesh for the density and further k-points of its own for the field's response): 8.8 min on 16 vCPUs (AMD EPYC)."]}}